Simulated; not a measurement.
{"formula": "CeCo2GeN", "space_group": "Cmcm", "property": "relaxed structure and formation energy", "method": {"name": "r²SCAN", "program": "dft", "known_error": "On magnetic metals in our tests, it missed measured formation enthalpies by 0.08 eV per atom and volumes by 2% on average. Its competing phases and elements may have used any of our builds. Put on one zero, their energies agreed within 0.13 meV per atom in nine of ten, but about one magnetic run in fifty ended in another state."}, "notes": ["A learned potential took the relaxation's first steps, and DFT finished it. No distortion of lower symmetry was looked for, except any that an order of spins or orbitals brings, so the crystal may be unstable against one.", "The hull is built from a list of measured and predicted phases of these elements, in the same method. Most of those were relaxed by a learned potential and then loosely by DFT, which in a few left the potential's cell as it was.", "In our tests the cohesive energies of 22 transition metals missed by 0.4 eV per atom on average, and a compound carries its elements' errors in proportion.", "The states at the Fermi level are averaged over about 0.1 eV.", "Our list of phases has no other structure of this formula, so none was compared.", "r²SCAN leaves the 4f electron of trivalent Ce at the Fermi level, which can make an insulator a metal. A partly filled 4f shell has several states in r²SCAN, and a calculation can end in one that is up to 0.1 eV per atom above the lowest.", "A non-collinear magnetic order, of which none was calculated, may be lower.", "r²SCAN can give a metal moments that are too large, or that the real one lacks, and can choose the wrong order.", "r²SCAN puts the magnetic metals Cr, Fe and Co too low in energy beside many of their compounds, so this crystal's energy above the hull may be too high."], "values": {"formation_energy_eV_per_atom": -0.692, "energy_above_hull_meV_per_atom": 29, "cohesive_energy_eV_per_atom": 5.11, "band_gap_eV": 0.0, "states_at_fermi_level_per_eV_per_atom": 0.62, "unenhanced_sommerfeld_coefficient_mJ_per_K2_per_mol_of_atoms": 1.47, "density_g_per_cm3": 8.29, "volume_Å3_per_atom": 13.81, "magnetic_order": "antiferromagnetic", "kind_of_order_is_decided_in_this_method": true, "net_moment_μB_per_formula_unit": 0.0, "dimensions_of_bonding": 3, "is_polar": false, "nearest_neighbours_Å": {"Co–N": 1.83, "Co–Ge": 2.39, "Ce–N": 2.56}, "neighbours": {"Ce": "4 N at 2.56 Å, 3 Ge (1 at 3.04 and 2 at 3.07 Å), 10 Co (4 at 3.05, 4 at 3.24 and 2 at 3.48 Å) and 4 Ce (2 at 3.59 and 2 at 3.64 Å)", "Co": "1 N at 1.83 Å, 3 Ge at 2.39 Å, 3 Co (1 at 2.72 and 2 at 2.74 Å) and 4 Ce (2 at 3.05 and 2 at 3.24 Å)", "Ge": "6 Co at 2.39 Å and 3 Ce (1 at 3.04 and 2 at 3.07 Å)", "N": "2 Co at 1.83 Å (180° apart) and 4 Ce at 2.56 Å [NCo₂Ce₄ octahedron, angles 86 to 94°]"}, "shortest_distances_of_other_pairs_Å": {"Ge–Ge": 3.64}, "lowest_mixture_of_other_formulas": [{"formula": "CeN", "space_group": "Fm-3m", "share_of_atoms": 0.4, "formation_energy_eV_per_atom": -1.7, "structure_is_from": "the Materials Project"}, {"formula": "CoGe", "space_group": "Pnma", "share_of_atoms": 0.4, "formation_energy_eV_per_atom": -0.104, "structure_is_by_analogy": true}, {"formula": "Co", "share_of_atoms": 0.2}], "energy_above_that_mixture_meV_per_atom": 29}, "structure": {"cell": {"a": 3.641, "b": 11.027, "c": 6.881}, "sites": [["Ce", "4c", 0, 0.454, 0.25], ["Co", "8f", 0, 0.1631, 0.0525], ["Ge", "4c", 0, 0.7301, 0.25], ["N", "4a", 0, 0, 0]], "relaxed_in": "r²SCAN", "before_relaxation": {"source": "a calculated one from the Alexandria database", "space_group": "Cmcm", "cell": {"a": 3.631, "b": 11.097, "c": 6.903}, "sites": [["Ce", "4c", 0, 0.4561, 0.25], ["Co", "8f", 0, 0.1626, 0.0514], ["Ge", "4c", 0, 0.7295, 0.25], ["N", "4a", 0, 0, 0]]}}, "notes_on_the_results": {"notes": ["Through its 4 N, Ce shares edges with 4 Ce, and corners with 4 Ce (Ce–N–Ce 180°). That count leaves out Co and Ge.", "The formation energy is relative to fcc Ce, ferromagnetic fcc Co (lower in r²SCAN than its usual form), diamond Ge and N₂ molecules.", "The relaxed crystal is itself among the listed phases, one from Alexandria."]}, "run_times": {"relaxation_and_ground_state": ["The learned potential PET-OMat, first guess at the structure, which DFT may not use (10 atoms): 9 s on 4 vCPUs (AMD EPYC).", "r²SCAN single point, 11 runs (10 atoms): from 7 s (240 k-points, light settings) to 24 s (240 k-points, spin-polarised, light settings) on 4 vCPUs (AMD EPYC), summing to 2.7 min.", "r²SCAN single point, 23 runs (spin-polarised): from 7 s (20 atoms, 120 k-points, light settings) to 30 s (20 atoms, 336 k-points) on 16 vCPUs, summing to 6.9 min.", "r²SCAN relaxation, 4 runs (spin-polarised): from 9 s (10 atoms, 300 k-points, 6 steps) to 32 s (20 atoms, 150 k-points, 5 steps) on 16 vCPUs, summing to 95 s.", "r²SCAN single point with band energies (10 atoms, 800 k-points, bands at 417 k-points, spin-polarised): 48 s on 16 vCPUs (Intel Xeon).", "Together these used 2.7 vCPU-hours."]}}